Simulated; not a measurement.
{"material": "amorphous Si₆₀La₂₁B₁₉ oxide", "nominal_atomic_percent": {"B": 6.79, "La": 7.5, "O": 64.29, "Si": 21.43}, "how_its_cells_were_made": "The learned potential PET-MAD-S 1.6 cooled 6 melts of about 98 atoms (starting temperature 3900 to 4400 K) at 110 to 120 K/ps, with its pressure corrected to DFT's, to 45% of their starting temperature, and then to 300 K in a few ps. VASP, in r²SCAN+rVV10 without spin, then relaxed each glass's atoms and volume at 0 K. Springs kept the hot anions from pairing. So fast a quench leaves more disorder than a real glass has, and the composition may really crystallise or unmix.", "caution": "Some of these results are doubtful; see the notes after them.", "cells": 6, "density": {"method": "The volume that VASP's r²SCAN+rVV10 gave after the learned potential's quench.", "known_error": "It was 4% from the measured density (root mean square) in 45 oxide glasses and dense films.", "g_per_cm3": 3.21}, "thermal_conductivity": {"method": "Calculated by the harmonic theory of Allen and Feldman, in r²SCAN+rVV10 without spin, by our plane-wave PAW DFT code. That relaxed each cell's atoms again at its volume, to 0.003 eV/Å, and found its force constants by perturbation theory, at 500 eV and Γ. They were interpolated to 4×4×4 wavevectors, with the long-ranged forces of the Born charges. A mode's diffusivity sums its couplings to the others by the heat flux, and we gave that sum's delta function a Gaussian's standard deviation of 1.4 to 1.5 meV, which is four spacings of the lower half of the modes. The modes have Bose–Einstein statistics, and the structure is frozen at every temperature. Anharmonicity, the long free paths of sound waves, any electrons' heat and a film's interfaces are left out.", "known_error": "It usually reads low, and it failed its check on films. For about 55 bulk oxide glasses at room temperature, it gave a median 0.8 of the measured value, and 0.65 to 1.1 for eight in ten. About a quarter of those were measured as diffusivities, which we multiplied by our own heat capacities. For 19 oxide and nitride films the median was 0.8 too, but that range was 0.5 to 1.6, and it predicted the changes between one laboratory's films no better than assuming none. In–Zn and In–Ga–Zn oxides read 0.45 to 0.75, and no oxide of Hf or Zr could be checked. Other temperatures are nearly unchecked, and the cold values can be much lower still, as Si₃N₄'s was at 100 K.", "numerical_tests": "In tests on three to fourteen oxide cells each, other k-points, a higher cutoff or HSE06 moved the value at 300 K by under 2%. Twice the atoms moved Al₂O₃'s by 2%, and SiO₂'s by −1 ± 8%. VASP's force constants, with our own sum, agreed within 3% in two cells.", "cautions": ["Some of these results are doubtful; see the notes after them."], "at_300_k_w_per_m_k": 0.644, "its_standard_error_over_the_cells": 0.01, "by_cell_at_300_k_w_per_m_k": {"1": 0.629, "2": 0.667, "3": 0.617, "4": 0.626, "5": 0.617, "6": 0.705}, "thermal_diffusivity_at_300_k_mm2_per_s": 0.356, "by_temperature_w_per_m_k": {"100 K": 0.354, "150 K": 0.465, "200 K": 0.543, "250 K": 0.6, "300 K": 0.644, "400 K": 0.705, "500 K": 0.745, "600 K": 0.771}, "notes_on_the_results": {"cautions": ["In cells 3, 4 and 6, some interpolated modes away from Γ are imaginary, and are left out."]}}, "minimum_thermal_conductivity": {"method": "Cahill and Pohl's formula, for comparison, with the speeds of sound from Voigt's averages of VASP's r²SCAN+rVV10 elastic constants. For those a learned potential proposed how the ions follow a strain.", "known_error": "For about 75 oxides and nitrides, the value at 300 K was a median 1.0 times the measured one, and 0.7 to 1.6 for eight in ten. Such cells' Young's moduli average about a fifth under the measured ones, so the speeds are probably a tenth low.", "longitudinal_and_transverse_speeds_km_per_s": [4.65, 2.53], "at_300_k_w_per_m_k": 0.84, "at_high_temperature_w_per_m_k": 0.92}, "thermodynamics": {"method": "Our harmonic sums over the same r²SCAN+rVV10 modes of our DFT code, at constant volume.", "known_error": "They weren't checked against measurements. They leave out anharmonicity, expansion, the glass transition and the configurational entropy.", "heat_capacity_j_per_g_k": {"100 K": 0.231, "150 K": 0.339, "200 K": 0.428, "250 K": 0.502, "300 K": 0.563, "400 K": 0.658, "500 K": 0.723, "600 K": 0.767}, "vibrational_entropy_at_300_k_j_per_k_and_mole_of_atoms": 16.4, "zero_point_energy_mev_per_atom": 98.5}, "vibrations": {"method": "Our sums over the same harmonic r²SCAN+rVV10 modes and Allen–Feldman diffusivities of our DFT code, with the cells pooled. A participation ratio is 1 where all atoms share a mode's energy equally.", "known_error": "They weren't checked against measurements. In four cells of various glasses, VASP's wavenumbers agreed within about 5 cm⁻¹ (root mean square). So small a cell describes the lowest band poorly, and overstates a localised mode's participation ratio.", "columns": ["per cent of the modes", "their mean diffusivity in mm²/s", "per cent of the conductivity at 300 K", "their mean participation ratio at Γ", "per cent of the infrared intensity at Γ, by the Born charges of every cell"], "by_wavenumber_per_cm": {"0 to 100": [9.1, 0.641, 26.2, 0.25, 0.7], "100 to 200": [14.0, 0.446, 27.2, 0.38, 2.6], "200 to 300": [11.7, 0.331, 15.6, 0.4, 3.1], "300 to 400": [11.3, 0.304, 12.4, 0.41, 4.3], "400 to 500": [10.7, 0.278, 9.3, 0.4, 7.9], "500 to 600": [6.2, 0.167, 2.8, 0.29, 3.4], "600 to 700": [5.3, 0.151, 1.7, 0.23, 3.0], "700 to 800": [5.4, 0.178, 1.6, 0.25, 4.1], "800 to 900": [4.2, 0.102, 0.6, 0.16, 7.1], "900 to 1000": [6.6, 0.131, 0.9, 0.14, 16.9], "1000 to 1100": [6.8, 0.207, 1.1, 0.17, 21.1], "1100 to 1200": [4.5, 0.197, 0.5, 0.13, 10.3], "1200 to 1300": [1.6, 0.107, 0.1, 0.06, 4.5], "1300 to 1400": [1.4, 0.114, 0.0, 0.04, 5.5], "1400 to 1500": [1.0, 0.099, 0.0, 0.03, 4.4], "1500 to 1600": [0.1, 0.069, 0.0, 0.03, 0.8], "2000 to 2100": [0.1, 0.02, 0.0, 0.02, 0.4]}}, "dielectric_response": {"method": "Perturbation theory in r²SCAN+rVV10 by our DFT code, on a shifted 2×2×2 mesh, with the ions' part from the harmonic modes at Γ. One soft mode can dominate that part in a cell, so these are medians over every cell.", "known_error": "These weren't themselves checked against measurements. In 356 oxide cells both constants were a median 2% above those of a method in VASP, whose static constant erred by about 25% against measured oxides. That one was 1.6 to 1.8 times too high for five of nine films with much La or Zr, and only 0.4 to 0.6 of the four highest measured constants, those of Nb₂O₅, SrTa₂O₆, LaLuO₃ and a bismuth borate.", "electronic_dielectric_constant": 2.63, "static_dielectric_constant": 8.09, "mean_born_charges_e": {"B": 2.29, "La": 3.84, "O": -1.77, "Si": 3.25}}, "notes_on_the_results": {"caution": ["In these cells, as last relaxed in r²SCAN+rVV10 by our DFT code, boron has only two neighbours within 2 Å at 1 of 40 sites. The learned potential's fast quench often leaves such atoms, which a real glass needn't have. In r²SCAN+rVV10, cells with them typically have a harmonic mode at 1,800 to 2,100 cm⁻¹, which cells without them lack."]}, "run_times": ["r²SCAN+rVV10 relaxation, perturbation theory with a field and Allen–Feldman sums in our DFT code, 6 runs (98 atoms): 345 to 495 s each on 16 vCPUs (AMD EPYC)."]}